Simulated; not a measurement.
{"formula": "Sb2SeS2", "space_group": "Pnma", "property": "infrared spectrum", "method": {"name": "r²SCAN+rVV10, from the harmonic vibrations at Γ and the Born charges, with the response to a field in r²SCAN", "program": "dft", "known_error": "In our tests of r²SCAN on 200 measured infrared and Raman lines of 41 crystals, half of the frequencies were within 1.6% and nine in ten within 7%, soft ones worst, but no intensity was compared with a measurement."}, "notes": ["By symmetry, the optical modes are 10Ag + 5B1g + 10B2g + 5B3g, seen in Raman spectra alone; 9B1u + 4B2u + 9B3u, seen in infrared spectra alone; and 5Au, seen in neither.", "Only a few kinds of bond are examined in naming a mode's motion, so it may also stretch others.", "The lines are at their harmonic, transverse frequencies, and a negative one is imaginary. Stability away from Γ wasn't calculated. Intensities are areas, averaged over directions and for a mole of the formula as it's written. A relative one has the largest as 100, and is null where symmetry forbids the line. Brackets give the direction of the field that is absorbed. Only the main shares of the kinetic energy are given.", "The values leave out spin–orbit coupling.", "The remaining notes are on the crystal's structure and ground state.", "Without spin–orbit coupling, a narrow gap in r²SCAN+rVV10 of a compound of Sb, Te, Hg or Tl can be too wide as well as too narrow."], "caution": "The crystal's structure or ground state is in some doubt; see the notes after the results.", "values": {"infrared_active_lines": 22, "strongest_line_cm-1": null, "as_calculated_for_the_unstable_structure": {"strongest_line_cm-1": 30, "its_intensity_km_per_mol": 2530, "total_intensity_km_per_mol": 5926, "highest_polar_longitudinal_frequency_cm-1": 307, "lines": [{"frequency_cm-1": -112, "symmetry": "B1g", "relative_intensity": null, "raman_active": true, "kinetic_energy": "S 61%, Sb 39%", "motion": "stretches Sb–S"}, {"frequency_cm-1": -107, "symmetry": "B3g", "relative_intensity": null, "raman_active": true, "kinetic_energy": "S 66%, Sb 33%", "motion": "stretches Sb–S"}, {"frequency_cm-1": -107, "symmetry": "B2u (∥ b)", "relative_intensity": 17, "raman_active": false, "kinetic_energy": "S 59%, Sb 41%", "motion": "stretches Sb–S"}, {"frequency_cm-1": -99, "symmetry": "Au", "relative_intensity": null, "raman_active": false, "kinetic_energy": "S 63%, Sb 37%", "motion": "stretches Sb–S"}, {"frequency_cm-1": -39, "symmetry": "B3g", "relative_intensity": null, "raman_active": true, "kinetic_energy": "Sb 51%, S 35%", "motion": "stretches Sb–S"}, {"frequency_cm-1": -8, "symmetry": "B1g", "relative_intensity": null, "raman_active": true, "kinetic_energy": "S 73%, Se 20%", "motion": "stretches Sb–S"}, {"frequency_cm-1": 19, "symmetry": "Au", "relative_intensity": null, "raman_active": false, "kinetic_energy": "Sb 62%, S 26%", "motion": "stretches Sb–S"}, {"frequency_cm-1": 30, "symmetry": "B2u (∥ b)", "relative_intensity": 100, "raman_active": false, "kinetic_energy": "S 73%, Se 25%", "motion": "stretches Sb–S"}, {"frequency_cm-1": 37, "symmetry": "Ag", "relative_intensity": null, "raman_active": true, "kinetic_energy": "Sb 54%, Se 29%, S 17%"}, {"frequency_cm-1": 44, "symmetry": "Au", "relative_intensity": null, "raman_active": false, "kinetic_energy": "Se 72%, Sb 20%"}, {"frequency_cm-1": 47, "symmetry": "Ag", "relative_intensity": null, "raman_active": true, "kinetic_energy": "Sb 85%"}, {"frequency_cm-1": 49, "symmetry": "B1g", "relative_intensity": null, "raman_active": true, "kinetic_energy": "Sb 82%, Se 17%"}, {"frequency_cm-1": 54, "symmetry": "B2g", "relative_intensity": null, "raman_active": true, "kinetic_energy": "Sb 69%, Se 30%"}, {"frequency_cm-1": 62, "symmetry": "B3g", "relative_intensity": null, "raman_active": true, "kinetic_energy": "Se 78%"}, {"frequency_cm-1": 62, "symmetry": "B3u (∥ a)", "relative_intensity": 0, "raman_active": false, "kinetic_energy": "Sb 67%, Se 32%"}, {"frequency_cm-1": 63, "symmetry": "B1u (∥ c)", "relative_intensity": 0, "raman_active": false, "kinetic_energy": "Sb 54%, S 31%"}, {"frequency_cm-1": 64, "symmetry": "B1g", "relative_intensity": null, "raman_active": true, "kinetic_energy": "Se 58%, S 30%", "motion": "stretches Sb–S"}, {"frequency_cm-1": 69, "symmetry": "Ag", "relative_intensity": null, "raman_active": true, "kinetic_energy": "Sb 63%, Se 34%"}, {"frequency_cm-1": 70, "symmetry": "B2u (∥ b)", "relative_intensity": 41, "raman_active": false, "kinetic_energy": "Se 50%, Sb 40%", "motion": "stretches Sb–S"}, {"frequency_cm-1": 77, "symmetry": "B2g", "relative_intensity": null, "raman_active": true, "kinetic_energy": "Sb 55%, Se 34%"}, {"frequency_cm-1": 78, "symmetry": "B1u (∥ c)", "relative_intensity": 0, "raman_active": false, "kinetic_energy": "Sb 60%, Se 34%"}, {"frequency_cm-1": 83, "symmetry": "B3u (∥ a)", "relative_intensity": 3, "raman_active": false, "kinetic_energy": "Sb 74%, S 26%"}, {"frequency_cm-1": 84, "symmetry": "B3g", "relative_intensity": null, "raman_active": true, "kinetic_energy": "Sb 60%, S 31%"}, {"frequency_cm-1": 89, "symmetry": "B2g", "relative_intensity": null, "raman_active": true, "kinetic_energy": "Sb 69%, S 27%"}, {"frequency_cm-1": 93, "symmetry": "B3u (∥ a)", "relative_intensity": 0, "raman_active": false, "kinetic_energy": "Sb 73%, Se 20%"}, {"frequency_cm-1": 97, "symmetry": "B2g", "relative_intensity": null, "raman_active": true, "kinetic_energy": "Sb 68%, S 30%"}, {"frequency_cm-1": 99, "symmetry": "Au", "relative_intensity": null, "raman_active": false, "kinetic_energy": "S 73%, Sb 25%", "motion": "stretches Sb–S"}, {"frequency_cm-1": 100, "symmetry": "Ag", "relative_intensity": null, "raman_active": true, "kinetic_energy": "S 52%, Sb 44%"}, {"frequency_cm-1": 102, "symmetry": "Au", "relative_intensity": null, "raman_active": false, "kinetic_energy": "Sb 57%, S 29%", "motion": "stretches Sb–S"}, {"frequency_cm-1": 103, "symmetry": "B1g", "relative_intensity": null, "raman_active": true, "kinetic_energy": "Sb 60%, S 36%"}, {"frequency_cm-1": 105, "symmetry": "B3u (∥ a)", "relative_intensity": 0, "raman_active": false, "kinetic_energy": "S 80%, Sb 17%"}, {"frequency_cm-1": 106, "symmetry": "B2u (∥ b)", "relative_intensity": 0, "raman_active": false, "kinetic_energy": "Sb 55%, S 42%"}, {"frequency_cm-1": 107, "symmetry": "B3g", "relative_intensity": null, "raman_active": true, "kinetic_energy": "S 53%, Sb 47%"}, {"frequency_cm-1": 109, "symmetry": "B1u (∥ c)", "relative_intensity": 4, "raman_active": false, "kinetic_energy": "Sb 49%, S 49%"}, {"frequency_cm-1": 111, "symmetry": "B2g", "relative_intensity": null, "raman_active": true, "kinetic_energy": "S 80%, Sb 15%"}, {"frequency_cm-1": 117, "symmetry": "Ag", "relative_intensity": null, "raman_active": true, "kinetic_energy": "Sb 57%, S 41%"}, {"frequency_cm-1": 122, "symmetry": "B1u (∥ c)", "relative_intensity": 0, "raman_active": false, "kinetic_energy": "S 64%, Sb 32%"}, {"frequency_cm-1": 154, "symmetry": "B3u (∥ a)", "relative_intensity": 15, "raman_active": false, "kinetic_energy": "S 84%"}, {"frequency_cm-1": 155, "symmetry": "Ag", "relative_intensity": null, "raman_active": true, "kinetic_energy": "S 95%"}, {"frequency_cm-1": 157, "symmetry": "B1u (∥ c)", "relative_intensity": 13, "raman_active": false, "kinetic_energy": "S 58%, Sb 39%"}, {"frequency_cm-1": 162, "symmetry": "B2g", "relative_intensity": null, "raman_active": true, "kinetic_energy": "S 77%, Sb 19%"}, {"frequency_cm-1": 185, "symmetry": "B1u (∥ c)", "relative_intensity": 13, "raman_active": false, "kinetic_energy": "Se 61%, Sb 30%", "motion": "stretches Sb–Se"}, {"frequency_cm-1": 188, "symmetry": "B2g", "relative_intensity": null, "raman_active": true, "kinetic_energy": "Se 63%, Sb 30%", "motion": "stretches Sb–Se"}, {"frequency_cm-1": 192, "symmetry": "Ag", "relative_intensity": null, "raman_active": true, "kinetic_energy": "Se 56%, Sb 28%, S 17%", "motion": "stretches Sb–Se"}, {"frequency_cm-1": 207, "symmetry": "B3u (∥ a)", "relative_intensity": 4, "raman_active": false, "kinetic_energy": "Se 57%, Sb 35%", "motion": "stretches Sb–Se"}, {"frequency_cm-1": 214, "symmetry": "B3u (∥ a)", "relative_intensity": 2, "raman_active": false, "kinetic_energy": "S 51%, Se 31%, Sb 19%", "motion": "stretches Sb–S and Sb–Se"}, {"frequency_cm-1": 217, "symmetry": "Ag", "relative_intensity": null, "raman_active": true, "kinetic_energy": "Se 47%, Sb 34%, S 18%", "motion": "stretches Sb–Se"}, {"frequency_cm-1": 220, "symmetry": "B1u (∥ c)", "relative_intensity": 0, "raman_active": false, "kinetic_energy": "Se 57%, Sb 43%", "motion": "stretches Sb–Se"}, {"frequency_cm-1": 223, "symmetry": "Ag", "relative_intensity": null, "raman_active": true, "kinetic_energy": "S 59%, Se 24%, Sb 17%", "motion": "stretches Sb–S"}, {"frequency_cm-1": 225, "symmetry": "B2g", "relative_intensity": null, "raman_active": true, "kinetic_energy": "Se 52%, Sb 43%", "motion": "stretches Sb–Se"}, {"frequency_cm-1": 232, "symmetry": "B3u (∥ a)", "relative_intensity": 7, "raman_active": false, "kinetic_energy": "S 42%, Se 32%, Sb 26%", "motion": "stretches Sb–Se"}, {"frequency_cm-1": 273, "symmetry": "B2g", "relative_intensity": null, "raman_active": true, "kinetic_energy": "S 86%", "motion": "stretches Sb–S"}, {"frequency_cm-1": 275, "symmetry": "B1u (∥ c)", "relative_intensity": 3, "raman_active": false, "kinetic_energy": "S 87%", "motion": "stretches Sb–S"}, {"frequency_cm-1": 285, "symmetry": "Ag", "relative_intensity": null, "raman_active": true, "kinetic_energy": "S 84%", "motion": "stretches Sb–S"}, {"frequency_cm-1": 287, "symmetry": "B3u (∥ a)", "relative_intensity": 6, "raman_active": false, "kinetic_energy": "S 83%, Sb 16%", "motion": "stretches Sb–S"}, {"frequency_cm-1": 293, "symmetry": "B1u (∥ c)", "relative_intensity": 6, "raman_active": false, "kinetic_energy": "S 79%, Sb 17%", "motion": "stretches Sb–S"}, {"frequency_cm-1": 307, "symmetry": "B2g", "relative_intensity": null, "raman_active": true, "kinetic_energy": "S 78%, Sb 19%", "motion": "stretches Sb–S"}]}}, "structure": {"cell": {"a": 8.658, "b": 5.49, "c": 11.823}, "sites": [["Sb", "4c", 0.138, 0.25, 0.2345], ["Sb", "4c", 0.1504, 0.25, 0.9054], ["Se", "4c", 0.3411, 0.25, 0.0732], ["S", "4c", 0.3635, 0.25, 0.7662], ["S", "4c", 0.4018, 0.25, 0.3962]], "relaxed_in": "r²SCAN+rVV10", "starting_structure": "a calculated one from the Alexandria database"}, "ground_state": {"method": "r²SCAN+rVV10", "program": "dft", "energy_above_hull_meV_per_atom": 89, "magnetic_order": "none"}, "notes_on_the_results": {"notes": ["No line or strength counts as a value, since the structure is unstable.", "The Born charges, as means over directions and each element's atoms, are 5.10 for Sb, −1.72 for Se and −4.24 for S. A line's dipole needn't follow from the mean Born charges, since their principal values run from 3.06 to 7.68 for Sb, from −3.85 to 0.23 for Se and from −7.59 to −0.60 for S.", "An imaginary frequency means that in r²SCAN+rVV10 the crystal would distort along that vibration. Moving the atoms along the vibration at 112i cm⁻¹ would lower the space group to P2_1/c.", "The remaining notes are on the crystal's structure and ground state.", "Another structure of this formula, one built by analogy with a form of Sb₂Te₂Se, in space group R-3m, whose strongest bonds, judged by their lengths, form layers, lies 13 meV per atom below the crystal."]}, "run_times": {"this_property": ["r²SCAN+rVV10 finite-difference Γ-point phonons with their ground state (20 atoms, 80 k-points): 6.5 min on 16 vCPUs (AMD EPYC).", "r²SCAN DFPT permittivity and Born charges with their ground state (20 atoms, 80 k-points, 400-point k-mesh for the density and further k-points of its own for the field's response): 3.2 min on 16 vCPUs (AMD EPYC).", "Together these used 2.6 vCPU-hours."]}}